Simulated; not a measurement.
{"formula": "SrLa2PtO5", "space_group": "P4/mbm", "property": "refractive index and optical absorption", "method": {"name": "r²SCAN by independent particles, moved to HSE06's gap, without excitons, local fields, phonons or spin–orbit coupling", "program": "dft", "known_error": "In our tests on 54 crystals with direct gaps over 1.2 eV, it missed the refractive index measured below the gap by 3% on average, while Abbe numbers were about a quarter too high, and absorption near the edge was often only half the measured."}, "notes": ["If p, d or f levels of Pt form a band edge, spin–orbit coupling mixes them, which can brighten a weak or forbidden transition, though not one that parity forbids, and can shrink the spread between polarisations. r²SCAN misplaces the f levels of La, so the transitions from or to them are unreliable.", "If this gap lies between the filled and the empty d levels of Pt, excitations within that shell can absorb light far below it.", "The onsets share the error of HSE06's gap. We have no test on such crystals, and in our tests on nine compounds of Pd, Pt or Ir without moments, none an oxide, fluoride or chloride, HSE06 missed the measured gap by 0.3 eV on average, either way.", "Coordinates of k are in the reciprocal axes of the conventional cell.", "The remaining notes are on the crystal's structure and ground state.", "In our tests on compounds of Rh, Ir, Pd, Pt or Au with oxygen or a halogen, the gap in r²SCAN was typically 30 to 50% narrower than HSE06's, which may itself be too wide.", "With spin–orbit coupling a gap in r²SCAN is usually too narrow, so it needn't be nearer the real one than the gap without."], "caution": "Some of these results are doubtful; see the notes after them.", "values": {"refractive_index_at_long_wavelengths": 2.2, "electronic_permittivity": 4.83, "refractive_index_at_589_nm": 2.26, "refractive_index_at_589_nm_by_polarisation": {"across c": 2.25, "along c": 2.28}, "birefringence_at_long_wavelengths": 0.024, "birefringence_at_589_nm": 0.029, "abbe_number": 25, "onset_of_direct_absorption_at_1_per_μm_eV": 4.19, "onset_above_band_gap_eV": 0.37, "onset_of_direct_absorption_at_10_per_μm_eV": 4.36, "direct_absorption_at_589_nm_per_μm": 0, "efficiency_of_an_ideal_solar_cell_0.5_μm_thick_by_direct_absorption_percent": 0.0}, "structure": {"cell": {"a": 6.852, "c": 5.877}, "sites": [["Sr", "2a", 0, 0, 0], ["La", "4h", 0.1739, 0.6739, 0.5], ["Pt", "2d", 0, 0.5, 0], ["O", "2b", 0, 0, 0.5], ["O", "8k", 0.3545, 0.8545, 0.242]], "relaxed_in": "r²SCAN", "starting_structure": "a calculated one from the Alexandria database"}, "ground_state": {"method": "r²SCAN", "program": "dft", "energy_above_hull_meV_per_atom": 41, "magnetic_order": "none"}, "notes_on_the_results": {"notes": ["Every transition is moved up by 1.01 eV, which makes the least direct gap 4.16 eV, as in HSE06. The band gap in HSE06 is 3.82 eV, and without phonons nothing is absorbed between the two.", "The transition across r²SCAN's least direct gap, at a point near k = (0.22, 0.22, 0.5), is weak: its Kane energy 2|p|²/m is 0.11 eV, as a mean over polarisations (0.00 across c and 0.33 along c). The first transition at that point whose mean Kane energy is 1 eV or more lies 2.49 eV higher.", "Some polarisation reaches 1 per μm at 4.16 eV, and at 4.29 eV all of them do, a spread of 0.13 eV. By axis, it is first reached at 4.29 eV across c and 4.16 eV along c.", "Up to 11 eV, the mean ε₂, smoothed, has 5 peaks, of which the lowest in energy and the most prominent are 3.4 at 5.2 eV, 4.6 at 6.1 eV, 5.8 at 6.7 eV and 6.9 at 7.6 eV.", "Spin–orbit coupling, which is left out, narrows the least direct gap by 0.29 eV, and may move the onsets by as much."]}, "run_times": {"this_property": ["HSE06 single point with band energies (18 atoms, 36 k-points, bands at 5 k-points): 34 s on 16 vCPUs (AMD EPYC).", "r²SCAN single point with independent-particle optics, 2 runs (18 atoms, 54 k-points): 28 s (1 k-point for the optics, 98 empty bands) and 6.1 min (126 empty bands) on 4 vCPUs (AMD EPYC).", "Together these used 35 vCPU-minutes."]}}